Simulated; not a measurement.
{"formula": "AgInTeSe", "space_group": "R3m", "property": "surface energy and work function", "of": {"face": "(1 0 -1 1)", "terminations": ["Se, with In at 1.44 Å beneath it as cut", "Ag, with Te at 1.40 Å beneath it as cut"]}, "method": {"name": "r²SCAN+rVV10 on a slab", "program": "dft", "known_error": "In our r²SCAN tests, work functions were 0.2 eV too low on average and up to 0.7 (37 faces of 16 crystals), and five elements' mean surface energies within 21% of measurement; compounds' are untested."}, "notes": ["The surface stress is rough: in our test on one face of a metal, it went from 0.8 to 1.9 N/m with the mesh and the thickness.", "The cut breaks 3.1 Ag–Se (2.71 Å), 3.1 Ag–Te (2.68 Å) and 3.1 In–Se (2.75 Å) bonds per nm², for the two new faces together.", "The slab's two sides differ, so its energy and stress are their means, and any pair of numbers is in the order of the terminations.", "The slab is bare and stoichiometric. A learned potential (PET-OMat) chose its cut and starting positions, from which r²SCAN+rVV10 relaxed it, with its middle held. A reconstruction may have been missed, and no other thickness was tried.", "The values leave out spin–orbit coupling.", "The remaining notes are on the crystal's structure and ground state.", "r²SCAN+rVV10 puts Cu's and Ag's filled d levels too high, so such a compound's gap is typically 0.6 to 1.1 eV too narrow, and can close."], "caution": "Some of these results are doubtful; see the notes after them.", "values": {"mean_surface_energy_J_per_m2": 0.38, "work_function_eV": [5.99, 5.32], "mean_tensile_surface_stress_averaged_over_directions_N_per_m": 1.2, "outer_atoms_move_out_from_slab_middle_A": [{"Se": -0.82}, {"Ag": -1.79}]}, "structure": {"cell": {"a": 4.46, "c": 21.423}, "sites": [["Ag", "3a", 0, 0, 0], ["In", "3a", 0, 0, 0.4951], ["Te", "3a", 0, 0, 0.3678], ["Se", "3a", 0, 0, 0.8734]], "relaxed_in": "r²SCAN+rVV10", "starting_structure": "a calculated one from the Alexandria database", "slab": {"atoms": 16, "thickness_A": 15.2, "surface_cell": {"a": 4.46, "b": 7.59, "gamma": 107.1}}}, "ground_state": {"method": "r²SCAN+rVV10", "program": "dft", "energy_above_hull_meV_per_atom": 105, "magnetic_order": "none"}, "notes_on_the_results": {"notes": ["Relaxing forms new Ag–Ag bonds of 2.86 Å.", "It moves Ag atoms by up to 1.8 Å, so the values are of a face that has rearranged, and may no longer end as it was cut.", "The atoms of so soft a crystal can stay where the learned potential left them, with forces under the limit, so the outer atoms' moves are unsure.", "Another cut of this face gives 0.44 J/m², as the mean of its two sides.", "Another cut of this face, which the learned potential puts about as low or lower, wasn't calculated to the end or failed a check.", "The remaining notes are on the crystal's structure and ground state.", "Another structure of this formula, one from the Materials Project in space group I2_12_12_1, lies 93 meV per atom below the crystal.", "Spin–orbit coupling takes the ground state's density of states at the Fermi level from 0.23 to 0.17 per eV per atom."]}, "run_times": {"this_property": ["The learned potential PET-OMat, first guess at the structure, which DFT may not use (4 atoms): 12 s on 4 vCPUs (AMD EPYC).", "The learned potential PET-OMat, screening and relaxations of candidate slabs, 3 runs (at most 112 atoms): from 36 s (1 face) to 4.5 min (12 faces) on 16 vCPUs (AMD EPYC), summing to 6.0 min.", "r²SCAN+rVV10 relaxation in a fixed cell, 5 runs (cell with vacuum): from 11 s (8 atoms, 81 k-points, 5 steps) to 4.6 min (32 atoms, 25 k-points, 7 steps) on 16 vCPUs (Intel Xeon), summing to 14 min.", "r²SCAN+rVV10 single point, 4 runs: from 30 s (8 atoms, 169 k-points, cell with vacuum) to 2.8 min (4 atoms, 1,872 k-points) on 4 vCPUs (Intel Xeon), summing to 7.2 min.", "r²SCAN+rVV10 single point, 5 runs: from 78 s (8 atoms, 1,008 k-points) to 4.5 min (32 atoms, 56 k-points, cell with vacuum) on 16 vCPUs (Intel Xeon), summing to 13 min.", "Together these used 9.1 vCPU-hours.", "These runs were for 5 cuts of its faces together."]}}